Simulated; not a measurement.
{"formula": "LaHfTaIr2", "space_group": "I-4m2", "property": "orbital make-up of the electronic states", "method": {"name": "r²SCAN, with Löwdin's projections of the states", "program": "our DFT code", "known_error": "In our tests on 61 crystals, our DFT code and VASP agreed within 0.05 eV on a centre and 1 point on a share nine times in ten, but another choice of orbitals often changes a share by 10 to 60% of itself, and typically moves a centre by 0.1 eV, or by 0.3 for an early metal's d and 0.7 for a metal's p."}, "notes": ["Our DFT code projects the states on free atoms' orbitals, made orthogonal by Löwdin's method, and our own script averages over energy, so counts and shares are approximate.", "A shell's centre is the mean energy of the middle 80% of its filled states, over all its element's atoms, and its marks are the means around their 10% and 90% points. Its count includes its share of the bonds, so a formally empty shell has one too.", "Energies are from the Fermi level, and states are counted down to −12 eV, or −17 for La 5d, Hf 5d and Ta 5d. A shell may have gaps between its marks, so its centre is a mean and needn't be a level. Weight in a distant band can pull a mark far out, and the centre too.", "Densities of states are of both spins, and are converged to about 5%, except beside narrow peaks and in dips. Those at the Fermi level are averaged over about 0.1 eV, so beside a steep edge they take in its tail.", "The rest of the states lies in shells that aren't named, such as most elements' outer s, or in no orbital, as between the atoms. Most metals' empty p shells aren't projected on, so their neighbours' counts and shares take in part of that weight.", "The d shell of La is wide enough to take in part of the neighbours' states, so its weight in the filled states and at the Fermi level can be too high.", "The f shell of La is empty in the free atom, so its count is mixed in from other states, and its weight in the filled states and at the Fermi level depends much on the projection.", "These states are calculated without spin–orbit coupling, which would split Hf 5d, Ir 5d and Ta 5d."], "structure": {"cell": {"a": 4.496, "c": 10.759}, "sites": [["La", "2a", 0, 0, 0], ["Hf", "2c", 0, 0.5, 0.25], ["Ta", "2d", 0, 0.5, 0.75], ["Ir", "4e", 0, 0, 0.3758]], "relaxed_in": "r²SCAN", "starting_structure": "a calculated one from the Alexandria database"}, "values": {"filled_shells": {"La 5d": {"electrons_per_atom": 2.2, "centre_eV": -2.33, "lower_mark_eV": -5.0, "upper_mark_eV": -0.3}, "La 4f": {"electrons_per_atom": 0.2, "centre_eV": -2.06, "lower_mark_eV": -4.2, "upper_mark_eV": -0.3}, "Hf 5d": {"electrons_per_atom": 3.0, "centre_eV": -2.77, "lower_mark_eV": -4.7, "upper_mark_eV": -0.5}, "Ta 5d": {"electrons_per_atom": 3.9, "centre_eV": -2.65, "lower_mark_eV": -4.6, "upper_mark_eV": -0.5}, "Ir 5d": {"electrons_per_atom": 7.9, "centre_eV": -3.44, "lower_mark_eV": -4.5, "upper_mark_eV": -1.9}}, "states_at_the_fermi_level_per_eV_per_atom": 0.56, "mean_states_per_eV_per_atom_in_ranges_from_the_fermi_level": {"−1.5 to 0 eV": 0.65, "−0.3 to 0 eV": 0.55, "0 to 0.3 eV": 0.65, "0 to 1.5 eV": 0.76}, "shares_at_the_fermi_level_percent": {"La 5d": 28, "Ta 5d": 22, "Hf 5d": 17, "Ir 5d": 13, "La 4f": 2, "the rest": 17}, "states_at_the_fermi_level_per_eV_per_atom_of_its_element": {"La 5d": 0.79, "La 4f": 0.069, "Hf 5d": 0.48, "Ta 5d": 0.62, "Ir 5d": 0.19}}, "ground_state": {"method": "r²SCAN", "program": "our DFT code", "energy_above_hull_meV_per_atom": 9, "magnetic_order": "none"}, "notes_on_the_results": {"notes": ["Within 1.5 eV of the Fermi level the density of states, per eV and atom and averaged over about 0.1 eV, is highest (1.47) at the upper end of that range. Within 1.5 eV of the Fermi level it is lowest (0.40) at −1.00 eV."]}, "run_times": {"this_property": ["Our DFT code, r²SCAN single point with density of states (5 atoms, 9×9×9 k-mesh, 16×16×16 k-mesh for the density of states): 82 s on 4 vCPUs (AMD EPYC)."]}}